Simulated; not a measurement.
{"subject": "Diffusion of one Rh adatom on Si(111), with one Cl on each top Si atom", "series": ["Adatoms on Si(111), with one Cl on each top Si atom, in which the adatom changes"], "substrate": "The cell has Cl₉H₉Si₅₄ and one adatom, in 11.53 × 11.53 Å at 120°, and is 26.1 Å high. The slab was cut from the bulk crystal, with 3 bilayers and an H-capped back. The lowest bilayer and its H are held. Its lattice constants are r²SCAN+rVV10's. The clean slab was relaxed in each semilocal method, also from one random shake, which found nothing lower by over 0.02 eV.", "method": {"r²SCAN+rVV10": "Plane-wave PAW in the DFT code, with a cutoff of 510 eV (the middle of a smooth one), 2 × 2 k-points centred on Γ, Gaussian smearing of 0.01 eV extrapolated to zero, and a dipole correction. Spin is collinear, with a free moment. Each site and saddle is converged to 0.03 eV/Å on DFT's own forces, and each saddle's DFT curvature along its path is negative or nearly zero, unless a doubt says otherwise. Forces had an SCF tolerance of 1e-6 eV an atom, which is looser than the default. Each energy had the default, and the program's search for lower electronic states.", "rev-vdW-DF2": "Converged in the same way in the same cell, with a cutoff of 510 eV. r²SCAN+rVV10's points didn't give its barriers, so it had a search of its own, from those paths.", "PBEsol": "Converged in the same way in the same cell, with a cutoff of 510 eV. r²SCAN+rVV10's points didn't give its barriers, so it had a search of its own, from those paths.", "HSE06+D3(BJ)": "Single points on r²SCAN+rVV10's structures, at 510 eV, with the search for lower electronic states. D3 has its published weights, under which its coefficients can jump along a path, so the barriers are HSE06's without it. Only each route's highest saddle was repeated.", "search": "The learned potential PET-MAD-S v1.6.0 and then PET-OMAD-S v1.0.0, corrected to this case's 101 r²SCAN+rVV10 points, proposed the structures. From 8 unlike places it found 5 sites and traced 5 paths between sites. Exchange with the surface's atoms isn't covered. Every energy here is DFT's, but which sites a saddle joins, and the stability of each point in other directions, rest on that corrected potential. Two uncorrected potentials also relaxed starts on and between the surface's caps, and gave no new low site. Its last rounds also let routes stop at minima beneath the surface that lie above the lowest site, and those then count among its sites.", "left_out": "The energies have no zero-point or thermal part, and no spin–orbit coupling. The cell is neutral, and the surface has no defects but those named."}, "known_errors": ["Against 87 measured barriers on flat faces, mostly of metals, r²SCAN+rVV10's median error is 26% (0.08 eV), more often too high than too low, which misses our mark of 20%. Between cases that share an adatom or a substrate and differ by over 0.1 eV, it has the right order in 169 of 186 pairs, with a mean error of 47% of the mean difference. The measurements have errors too, and those of different laboratories sometimes differ severalfold. Only 9 of them aren't on metals (Ge(001), Si(001), TiO2(110), graphene), and there the median error is 31% (0.09 eV), or 26% in PBEsol.", "Against 26 measured adsorption energies of metal atoms, nearly all on metals, r²SCAN+rVV10's median error is 26% (0.53 eV; always guessing the measured median gives 15%), and it binds too strongly in 21. That misses our mark of 10%.", "A harder search from other starts, begun on another potential, was made for 19 random cases of this sort (4 slower ones, on the less symmetric faces above all, had not ended, and may do worse). It changed 1 of 18 barriers by over 0.03 eV (+0.12 eV), and 3 more had a value in only one of the searches. Rearranged structures are only met by chance, and it met one over 0.1 eV below the usual search's lowest in 4 of those cases. In one its lowest site was 0.1 eV (3%) lower.", "Thicker or wider slabs of this sort weren't tried with an adatom."], "meanings": "An adsorption energy is from the clean slab and the free atom, and is negative where the atom binds. A barrier for hopping is the highest saddle on the lowest route that was found from the adatom's lowest site to a copy of it, less that site's energy. A structure counts as rearranged, and not as a site, if an atom of the slab has left its place, or if the adatom lies over 2 Å below where it would touch the slab from above (by covalent radii). The capping Cl isn't counted in that height, so a site may lie between the caps or under them. At a site no such Cl has come off the slab.", "doubts": ["Some of these results are doubtful; see the notes after them."], "energies_eV": {"barrier for hopping, in the easiest direction": {"r²SCAN+rVV10": 0.213, "HSE06": 0.191}, "adsorption energy": {"r²SCAN+rVV10": -4.731, "rev-vdW-DF2": -4.926, "PBEsol": -5.911, "HSE06+D3(BJ)": -4.257}, "adsorption energy in the rearranged structure": {"r²SCAN+rVV10": -4.758}}, "not_found": ["The barrier for hopping in the easiest direction isn't given in rev-vdW-DF2, as its search lost r²SCAN+rVV10's route beneath the surface, which happens if a minimum there falls below the site. ", "The barrier for hopping in the easiest direction isn't given in PBEsol, as its search lost r²SCAN+rVV10's route beneath the surface, which happens if a minimum there falls below the site. "], "agreement_between_methods": ["The barrier for hopping spans 0.022 eV among these 2 methods, or 11% of their mean size.", "The adsorption energy spans 1.654 eV among these 4 methods, or 33% of their mean size.", "They agree on the sign of each energy that more than one of them gives."], "routes_in_r²SCAN+rVV10": {"barrier for hopping, in the easiest direction": "Routes of this height span the whole plane. On the corrected potential one of them has 4 moves, of 1.1, 2.4, 2.3 and 1.1 Å, and advances by (-3.8, 0.0) Å. It stops at a minimum beneath the surface."}, "sites_and_saddles_in_r²SCAN+rVV10": {"lowest site": {"nearest_neighbours_A": "2 Si at 2.33, 1 Si at 2.36, 2 Si at 2.37, 1 Si at 2.43", "height_over_the_clean_slab's_outermost_atom_A": -2.75, "most_displaced_atom_of_the_slab": "Cl, by 0.19 Å", "adatom's_Hirshfeld_moment_muB": 0.12, "cell's_moment_muB": 0.5, "atoms_around_the_adatom_A": "Rh 0.00 0.00 0.00; Si 2.06 -1.10 -0.09; Si 0.08 2.33 -0.10; Si -2.05 -1.18 -0.08; Si -1.96 1.07 0.79; Si -0.05 -2.23 0.79; Si 2.00 1.15 0.78; Si 0.03 0.02 -3.19; Si -1.92 -1.11 -2.43; Si 1.98 -1.10 -2.44; Si 0.04 2.27 -2.44; Cl -2.05 1.18 2.84; Cl 0.00 -2.36 2.84; Cl 2.08 1.20 2.83"}, "saddle of the hop": {"energy_over_the_lowest_site_eV": 0.213, "place": "beneath the surface", "nearest_neighbours_A": "1 Si at 2.33, 1 Si at 2.34, 2 Si at 2.36, 2 Si at 2.40", "height_over_the_clean_slab's_outermost_atom_A": -4.03, "most_displaced_atom_of_the_slab": "Cl, by 0.17 Å", "adatom's_Hirshfeld_moment_muB": 0.0, "adatom's_rough_share_of_the_motion_along_the_path": 0.91, "atoms_around_the_adatom_A": "Rh 0.00 0.00 0.00; Si -1.08 -0.63 -1.96; Si 0.97 0.56 2.05; Si -1.08 1.76 -1.14; Si 0.99 -1.81 -1.14; Si -1.10 1.72 1.27; Si 0.94 -1.81 1.27; Si 2.75 1.59 -1.11; Si 0.88 2.77 -1.94; Si 2.83 -0.62 -1.94; Si 2.85 1.65 1.25; Si -2.88 -1.66 1.22; Si -2.96 -1.71 -1.14; Si -1.00 -2.84 2.04; Si -2.96 0.55 2.04; Cl 0.76 0.43 4.09"}, "other site 1, beneath the surface": {"energy_over_the_lowest_site_eV": 0.025, "place": "beneath the surface", "nearest_neighbours_A": "2 Si at 2.40, 1 Si at 2.41, 1 Si at 2.57, 1 Si at 2.63, 1 Si at 2.64, 1 Si at 2.65, 2 Si at 2.78, 1 Si at 2.84", "height_over_the_clean_slab's_outermost_atom_A": -4.54, "most_displaced_atom_of_the_slab": "Si, by 0.10 Å", "adatom's_Hirshfeld_moment_muB": 0.38, "cell's_moment_muB": 1.0, "atoms_around_the_adatom_A": "Rh 0.00 0.00 0.00; Si -0.01 -2.30 -0.68; Si 1.99 1.16 -0.68; Si -2.01 1.16 -0.65; Si -0.03 0.02 2.57; Si 1.91 -1.10 -1.43; Si -0.01 2.23 -1.43; Si -1.93 -1.11 -1.43; Si 1.88 1.12 1.71; Si -0.03 -2.19 1.72; Si -1.95 1.12 1.74"}, "other site 2, beneath the surface": {"energy_over_the_lowest_site_eV": 0.082, "place": "beneath the surface", "nearest_neighbours_A": "1 Si at 2.28, 1 Si at 2.48, 1 Si at 2.49, 1 Si at 2.52, 2 Si at 2.58, 1 Si at 2.66", "height_over_the_clean_slab's_outermost_atom_A": -3.79, "most_displaced_atom_of_the_slab": "Si, by 0.11 Å", "adatom's_Hirshfeld_moment_muB": 0.31, "cell's_moment_muB": 1.0, "atoms_around_the_adatom_A": "Rh 0.00 0.00 0.00; Si 0.00 0.08 -2.28; Si 1.97 -1.09 1.04; Si -1.98 -1.09 1.04; Si 0.00 2.30 1.03; Si 1.92 -1.06 -1.35; Si -1.93 -1.06 -1.35; Si 0.00 2.28 -1.36; Si 0.00 -2.18 1.77; Si 1.93 1.16 1.77; Si -1.94 1.16 1.77"}, "rearranged structure": {"energy_over_the_lowest_site_eV": -0.027, "place": "beneath the surface", "nearest_neighbours_A": "1 Si at 2.32, 2 Si at 2.39, 1 Si at 2.41, 2 Si at 2.45", "height_over_the_clean_slab's_outermost_atom_A": -3.8, "most_displaced_atom_of_the_slab": "Si, by 0.17 Å", "adatom's_Hirshfeld_moment_muB": 0.0, "atoms_around_the_adatom_A": "Rh 0.00 0.00 0.00; Si 0.00 0.66 -2.22; Si -2.07 -0.55 1.05; Si 2.07 -0.54 1.05; Si 0.00 -1.68 1.73; Si -1.97 -0.57 -1.34; Si 1.97 -0.57 -1.34; Si 0.00 2.67 0.99; Si 0.00 2.83 -1.38; Si -1.98 1.66 1.81; Si 1.98 1.66 1.81; Si 0.00 -3.87 0.98; Si -1.93 -2.76 -2.17; Si 1.93 -2.76 -2.17; Si 0.00 -3.86 -1.38; Cl 0.00 -1.56 3.79"}}, "in_the_other_searches": {"rev-vdW-DF2": {"lowest site": {"nearest_neighbours_A": "2 Si at 2.33, 1 Si at 2.37, 1 Si at 2.38, 1 Si at 2.39, 1 Si at 2.43", "size_of_the_adatom's_moment_muB": 0.1}, "saddle of the easiest hop": {"nearest_neighbours_A": "1 Si at 2.30, 1 Si at 2.31, 1 Si at 2.32, 1 Si at 2.65", "size_of_the_adatom's_moment_muB": 0.0}}, "PBEsol": {"lowest site": {"nearest_neighbours_A": "3 Si at 2.33, 3 Si at 2.39", "size_of_the_adatom's_moment_muB": 0.0}, "saddle of the easiest hop": {"nearest_neighbours_A": "1 Si at 2.29, 1 Si at 2.30, 1 Si at 2.32, 1 Si at 2.64", "size_of_the_adatom's_moment_muB": 0.0}}}, "clean_surface": {"band_edges_on_a_Γ_centred_3x3_mesh_from_the_vacuum_eV": {"r²SCAN+rVV10": [-5.93, -4.74], "HSE06+D3(BJ)": [-6.26, -4.64]}, "the_same_at_the_k_points_of_the_adatom's_runs,_which_can_miss_the_edges": {"r²SCAN+rVV10": [-5.93, -4.74], "HSE06+D3(BJ)": [-6.26, -4.64]}}, "free_atom": {"moment_muB": {"r²SCAN+rVV10": 3.0, "rev-vdW-DF2": 3.0, "PBEsol": 3.0, "HSE06+D3(BJ)": 3.0}}, "notes_on_the_results": {"doubts": ["The search met a structure in which the atom has gone beneath the surface, or displaced or reacted with its atoms, and which is 0.03 eV lower in r²SCAN+rVV10, 0.09 eV lower in rev-vdW-DF2 and 0.14 eV lower in PBEsol. So any barriers are those of a metastable adatom, and the barrier to that structure, which wasn't calculated, may be lower.", "In r²SCAN+rVV10 and PBEsol a path between sites that is lower than the hop leads down into a rearranged structure, on the corrected potential. It wasn't counted as a hop, so the atom may well sink or react before it hops, and no rates are given.", "At the lowest site the atom lies within the top layers, with six or more of their atoms around it, so it is no ordinary adatom.", "The saddle of the hop lies beneath the surface.", "In r²SCAN+rVV10 the lowest site, saddle of the hop and rearranged structure have partly filled or nearly touching levels, so the energy and moment there may depend on the cell and the k-mesh, and no polaron was sought.", "In HSE06+D3(BJ) the lowest site and saddle of the hop have partly filled or nearly touching levels, so the energy and moment there may depend on the cell and the k-mesh, and no polaron was sought."]}, "run_times": ["r²SCAN+rVV10 relaxation of a clean slab (72 atoms): 63 s on 16 vCPUs (AMD EPYC).", "search for sites and paths on the learned potential PET-MAD-S v1.6.0 (73 atoms): 201 s on 8 vCPUs (AMD EPYC).", "r²SCAN+rVV10 single points that steer the search in the DFT code, 9 runs (73 atoms): 50 to 243 s each on 16 vCPUs (AMD EPYC, AMD EPYC 9755, AMD EPYC 9R45, Intel Xeon).", "search for sites and paths on the learned potential PET-OMAD-S v1.0.0, corrected to the DFT points so far, 21 runs (73 atoms): 187 to 794 s each on 8 vCPUs (AMD EPYC, Intel Xeon).", "r²SCAN+rVV10 points that settle a minimum, and its search for lower states, in the DFT code, 6 runs (73 atoms): 192 to 320 s each on 16 vCPUs (AMD EPYC, Intel Xeon).", "r²SCAN+rVV10 points that settle a saddle, and its search for lower states, in the DFT code, 10 runs (73 atoms): 195 to 2,464 s each on 16 vCPUs (AMD EPYC, Intel Xeon).", "search for sites between the caps, on the learned potential PET-MAD-S v1.6.0 (73 atoms): 71 s on 16 vCPUs (AMD EPYC).", "search for sites between the caps, on the learned potential PET-OMat-S v1.0.0 (73 atoms): 43 s on 16 vCPUs (AMD EPYC).", "r²SCAN+rVV10 single point of a clean slab, with the search for lower states, in the DFT code (72 atoms): 93 s on 16 vCPUs (AMD EPYC).", "r²SCAN+rVV10 states of a free atom in the DFT code (1 atoms): 51 s on 8 vCPUs (AMD EPYC).", "r²SCAN+rVV10 single point of a clean slab, for its band edges, in the DFT code (72 atoms): 9 s on one H200.", "r²SCAN+rVV10 single points for the adatom's vibrations in the DFT code, 2 runs (73 atoms): 120 to 161 s each on 16 vCPUs (AMD EPYC, Intel Xeon).", "rev-vdW-DF2 relaxation of a clean slab, 2 runs (72 atoms): 29 to 135 s each on 16 vCPUs (AMD EPYC).", "rev-vdW-DF2 single point of a clean slab, with the search for lower states, in the DFT code (72 atoms): 70 s on 16 vCPUs (AMD EPYC).", "rev-vdW-DF2 states of a free atom in the DFT code (1 atoms): 38 s on 8 vCPUs (AMD EPYC).", "rev-vdW-DF2 points that settle a minimum, and its search for lower states, in the DFT code, 5 runs (73 atoms): 156 to 349 s each on 16 vCPUs (AMD EPYC, Intel Xeon, Intel Xeon 6975P-C).", "rev-vdW-DF2 points that settle a saddle, and its search for lower states, in the DFT code, 3 runs (73 atoms): 251 to 493 s each on 16 vCPUs (AMD EPYC, Intel Xeon).", "rev-vdW-DF2 single points that steer the search in the DFT code, 2 runs (73 atoms): 162 to 191 s each on 16 vCPUs (Intel Xeon, Intel Xeon Platinum 8488C).", "PBEsol relaxation of a clean slab, 2 runs (72 atoms): 15 to 85 s each on 16 vCPUs (AMD EPYC).", "PBEsol single point of a clean slab, with the search for lower states, in the DFT code (72 atoms): 77 s on 16 vCPUs (AMD EPYC).", "PBEsol states of a free atom in the DFT code (1 atoms): 18 s on 8 vCPUs (AMD EPYC).", "PBEsol points that settle a minimum, and its search for lower states, in the DFT code, 6 runs (73 atoms): 177 to 370 s each on 16 vCPUs (AMD EPYC, Intel Xeon).", "PBEsol points that settle a saddle, and its search for lower states, in the DFT code, 5 runs (73 atoms): 123 to 993 s each on 16 vCPUs (AMD EPYC, Intel Xeon).", "PBEsol single points that steer the search in the DFT code, 5 runs (73 atoms): 32 to 165 s each on 16 vCPUs (AMD EPYC, Intel Xeon).", "HSE06+D3(BJ) single point of a clean slab, with the search for lower states, in the DFT code (72 atoms): 25 s on one H200.", "HSE06+D3(BJ) states of a free atom in the DFT code (1 atoms): 57 s on 8 vCPUs (AMD EPYC).", "HSE06+D3(BJ) single point of a clean slab, for its band edges, in the DFT code (72 atoms): 11 s on one H200.", "HSE06+D3(BJ) single points, with the search for lower states, in the DFT code (73 atoms): 43 s on one H100."]}